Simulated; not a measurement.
{"step": "cyclo[C(CH3)(NCH3)N(CH3)SiH]* → SiHC(CH3)(NCH3)2*", "face": "NiSi(010)", "about": "Part of a network of reactions for the thermal atomic layer deposition of NiSi on itself. The slab was cut from the crystal at rev-vdW-DF2's lattice (a = 5.156, b = 3.364, c = 5.600 Å), and is 6.7 Å thick, with its lowest 40% of atoms held and Ni and Si outermost. In rev-vdW-DF2 its surface energy is 16% above that of the lowest face that was tried, (111), at chemical potentials midway between those of the film's equilibria with its two neighbouring solids. In rev-vdW-DF2's tests of this slab with Cl, CO and an adatom, a finer k-mesh than the energies' moved an energy of adsorption by up to 0.01 eV (0.9%), a wider cell (where the site was the same) by 0.05 eV (3.9%), and more held layers by 0.03 eV (2.3%), where the percentages are of those energies' mean size. Large adsorbates in the wide cell also shift the top atoms sideways, by up to 0.5 Å, which those tests don't cover. ", "method": "Plane-wave PAW DFT in our DFT code. rev-vdW-DF2 made the structures and vibrations, from starts that learned potentials proposed, and r²SCAN+rVV10, optB88-vdW and RPBE are single points on those structures. optB88-vdW is close kin to rev-vdW-DF2, so their agreement shows little, and RPBE has no dispersion, so it binds large fragments too weakly. A star marks what is adsorbed. Each fragment is alone in its cell on a clean face, where a film that grows is crowded and rough. Energies are electronic, with no zero-point energy unless they say so. The slab is Ni40Si40, with its lowest 32 atoms held, in a cell of 1.16 nm² by 25 Å, with a dipole correction. Its k-mesh is 2×2 shifted for structures and 3×3 shifted for energies, which are extrapolated from a Gaussian smearing of 0.2 eV. Each energy had a search for lower electronic states. rev-vdW-DF2's also tested for a magnet, and the other methods have spin only where it found one. Wavenumbers are with the slab held still, so by the reduced mass the stretch of a bond to one of its atoms is too low, by up to about half where that atom is much the lighter. Reactants and products are each at their lowest found, and apart, from runs that aren't among those timed here. Atoms count as bonded within 1.22 times the sum of their covalent radii plus 0.1 Å, and hollows of different stacking aren't told apart.", "search": "The learned potential PET-MAD began 18 scans and 40 guesses with the bonds half made, and refined the lowest, which it also tried at 24 other places. Another learned potential climbed from 32 copies of the lowest tops. DFT tried 4 of the lowest paths, and a lower one may exist. Moves between sites and conformers are taken to be faster than the step. One calculator jumped between all these structures, which is the likely cause of any warning on its trajectory's energy.", "known_errors": ["Against 15 barriers of small molecules on Ru, Rh, Ir and NiAl, derived from measurements (three are those of functionals that match molecular beams, one of them RPBE), the mean absolute error was 0.41 eV (46% of the mean size) in rev-vdW-DF2, 0.50 (55%) in r²SCAN+rVV10, 0.35 (39%) in optB88-vdW and 0.16 (18%) in RPBE. On average rev-vdW-DF2 put the 7 from the gas 0.56 eV (77%) too low, the 5 splittings on the surface 0.29 eV (31%) too low and the 3 recombinations 0.28 eV (22%) too high. In rev-vdW-DF2, 29 differences between them of over 0.2 eV (0.87 on average) were 58% off, and 86% had the right sign. So rev-vdW-DF2 missed our pass mark (0.2 eV and 25%, with differences under 50% off and 85% right in sign). RPBE met it. Trends between faces are barely tested. No measured case had a halogen, a precursor or a large ligand, or was on Mo or a silicide.", "A random 162 steps were searched again on PET-MAD alone, about three times as hard and from another seed. In rev-vdW-DF2 its top was over 0.1 eV lower (about 14% of a typical barrier) in 24, and that much higher in 11. Only 10 of the lower ones were converged saddles that lead to the products, and those were at most 0.5 eV lower.", "As a test of the program alone, VASP made r²SCAN+rVV10 single points on the same structures for 1099 steps of smaller fragments without spin. Its barriers differed from our DFT code's by a mean 0.004 eV (0.6% of their mean size), and by at most 0.03."], "outcome": "The top is a saddle that was converged on DFT's forces, with a negative curvature along its mode. DFT relaxations from its two sides gave the structures before and after it. Those could stop at 0.05 eV/Å, so either may be a shelf and no true minimum.", "top_above_the_reactants_eV": {"rev-vdW-DF2": 0.25, "r²SCAN+rVV10": 0.3, "optB88-vdW": 0.25, "RPBE": 0.32, "range": "0.07 eV, 25% of their mean size (0.05 eV without RPBE)"}, "reaction_energy_eV": {"rev-vdW-DF2": -0.2, "r²SCAN+rVV10": -0.2, "optB88-vdW": -0.21, "RPBE": -0.19, "range": "0.02 eV, 10% of their mean size (0.01 eV without RPBE)", "signs": "agree"}, "rates": {"about": "By transition-state theory, at kT/h over the highest in free energy of the top and the two sides, with no tunnelling, diffusion or count of equivalent paths. Where two fragments meet, a constant is per site, and is to be multiplied by both coverages. The adsorbate's atoms vibrate harmonically on a rigid slab, with imaginary modes and those under 50 cm⁻¹ raised to that, which understates the entropy of what is loosely bound.", "°C": [200, 300, 400], "forward": {"rev-vdW-DF2_zero_point_change_to_the_top_eV": -0.04, "rev-vdW-DF2_prefactor_over_the_top_at_300_°C_per_s": "8.5e+12", "log10_rate_constant_per_s": {"rev-vdW-DF2": [10.6, 11.1, 11.4], "r²SCAN+rVV10": [10.2, 10.7, 11.1], "optB88-vdW": [10.7, 11.1, 11.4], "RPBE": [10.0, 10.5, 10.9], "range": [0.7, 0.6, 0.5], "range_without_RPBE": [0.5, 0.4, 0.3]}}, "backward": {"rev-vdW-DF2_zero_point_change_to_the_top_eV": -0.04, "rev-vdW-DF2_prefactor_over_the_top_at_300_°C_per_s": "1.3e+13", "log10_rate_constant_per_s": {"rev-vdW-DF2": [8.6, 9.5, 10.0], "r²SCAN+rVV10": [8.2, 9.1, 9.7], "optB88-vdW": [8.6, 9.4, 10.0], "RPBE": [8.1, 9.0, 9.6], "range": [0.5, 0.5, 0.4], "range_without_RPBE": [0.4, 0.4, 0.3]}}}, "in_rev-vdW-DF2": {"apart": {"cyclo[C(CH3)(NCH3)N(CH3)SiH]*": "N to 1 Si (×2); Si to 2 Ni", "SiHC(CH3)(NCH3)2*": "N to 1 Si (×2); Si to 2 Ni and 1 Si"}, "along_the_path": {"before": {"eV_against_the_top_on_the_structures_mesh": -0.31, "parting_Si11–N13_Å": 1.89, "bonded": "N to 1 Si (×2); Si to 2 Ni"}, "top": {"eV_against_the_top_on_the_structures_mesh": 0.0, "parting_Si11–N13_Å": 2.45, "bonded": "N to 1 Si (×2); Si to 2 Ni"}, "after": {"eV_against_the_top_on_the_structures_mesh": -0.42, "parting_Si11–N13_Å": 2.82, "bonded": "N to 1 Si (×2); Si to 2 Ni and 1 Si"}}, "at_the_top": {"bonds_to_the_slab_Å": {"N5–Si(s)": [1.77], "Si11–Ni(s)": [2.17, 2.42], "N13–Si(s)": [1.8]}, "own_bonds_Å": {"C1–N5": 1.45, "N5–C6": 1.45, "C6–C7": 1.53, "C6–Si11": 1.94, "Si11–H12": 1.51, "C6–N13": 1.5, "N13–C14": 1.47}, "bader_charge_e": -1.03, "bader_charges_e": {"C1": 0.34, "N5": -1.4, "C6": 0.04, "C7": 0.03, "Si11": 1.58, "N13": -1.37, "C14": 0.32}, "work_function_eV": {"clean": 5.01, "with_it": 4.03}, "d_band_centre_of_the_bonded_atoms_when_clean_eV": -1.77, "largest_move_of_a_slab_atom_Å": 0.21, "wavenumbers_cm-1": "204i 80 94 113 129 138 190 234 245 256 271 294 335 348 401 433 448 480 566 709 745 773 862 1012 1036 1063 1065 1073 1089 1126 1146 1188 1351 1373 1393 1397 1405 1418 1430 1441 1457 2042 2638 2876 2938 2945 2947 2983 3006 3013 3036", "structure_Å": "C1 0.00 0.00 2.34; H2 -1.00 0.17 1.85; H3 -0.13 0.18 3.41; H4 0.25 -1.06 2.21; N5 1.04 0.83 1.78; C6 1.23 2.15 2.35; C7 1.27 2.14 3.88; H8 1.99 1.37 4.19; H9 0.29 1.90 4.33; H10 1.60 3.10 4.29; Si11 2.71 3.16 1.63; H12 3.33 3.80 2.85; N13 0.27 3.16 1.79; C14 -0.43 4.09 2.69; H15 -1.17 3.57 3.32; H16 0.27 4.64 3.34; H17 -0.97 4.84 2.09; Si(s) 1.73 0.58 0.16; Ni(s) 3.26 2.20 -0.23; Ni(s) 3.72 4.65 0.01; Si(s) -0.36 3.10 0.11"}}, "run_times": ["a search for a fragment's poses with the learned potential PET-MAD (97 atoms): 1,063 s on 16 vCPUs (Intel Xeon).", "a search for a step's saddles with the learned potential PET-MAD (97 atoms): 812 s on 16 vCPUs (Intel Xeon).", "rev-vdW-DF2 search for a saddle and its ends in our DFT code, with the learned potential PET-MAD choosing the steps, 2 runs (97 atoms): 698 to 778 s each on 16 vCPUs (AMD EPYC, Intel Xeon).", "rev-vdW-DF2 relaxation of a slab in our DFT code (80 atoms): 40 s on 16 vCPUs (Intel Xeon).", "rev-vdW-DF2 single point on a slab in our DFT code, with a search for lower electronic states, 3 runs (80 to 97 atoms): 38 to 545 s each on 16 vCPUs (AMD EPYC, Intel Xeon).", "r²SCAN+rVV10 single point on a slab in our DFT code, with a search for lower electronic states, 2 runs (80 to 97 atoms): 355 to 477 s each on 16 vCPUs (Intel Xeon).", "optB88-vdW single point on a slab in our DFT code, with a search for lower electronic states, 2 runs (80 to 97 atoms): 35 to 75 s each on 16 vCPUs (AMD EPYC, Intel Xeon).", "RPBE single point on a slab in our DFT code, with a search for lower electronic states, 2 runs (80 to 97 atoms): 28 to 47 s each on 16 vCPUs (AMD EPYC).", "searches for saddles and their ends with a learned potential, and not DFT (97 atoms): 23 s on one shared H100.", "rev-vdW-DF2 force constants of an adsorbate by finite differences in our DFT code, 3 runs (97 atoms): 756 to 1,668 s each on 16 vCPUs (AMD EPYC, Intel Xeon)."]}